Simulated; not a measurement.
{"formula": "AuIr(SO4)2", "space_group": "C2/m", "property": "spin–orbit splittings at the band edges", "method": {"name": "r²SCAN with spin–orbit coupling", "program": "dft", "known_error": "In our tests on 11 semiconductors with no atom heavier than tellurium, r²SCAN's split-off energies were typically 5% under the measured ones (in Carrier and Wei, arXiv:cond-mat/0403409), while its gaps are usually too narrow, and its spin splittings have had only one test against measurement (Sakano et al., arXiv:1205.3005)."}, "notes": ["The bands, and so the gap, were made self-consistent with spin–orbit coupling, with no atom moved.", "The crystal has an inversion, which with time reversal keeps every level twofold, so no band's spins are split.", "Coordinates of k are in the reciprocal axes of the conventional cell.", "The remaining notes are on the crystal's structure and ground state.", "In our tests on compounds of Rh, Ir, Pd, Pt or Au with oxygen or a halogen, the gap in r²SCAN was typically 30 to 50% narrower than HSE06's, which may itself be too wide."], "values": {"r²SCAN_gap_without_the_coupling_eV": 1.8, "r²SCAN_gap_with_the_coupling_eV": 1.78, "valence_top_at": "zone-boundary point k = (0.5, 0.5, 0)", "conduction_bottom_at": "near k = (0.02, 0.48, 0.48)", "valence_spin_splitting_meV": 0, "valence_spin_splitting_coefficient_α_eV_Å": 0, "conduction_spin_splitting_meV": 0, "conduction_spin_splitting_coefficient_α_eV_Å": 0}, "structure": {"cell": {"a": 8.089, "b": 5.212, "c": 8.106, "beta": 98.7}, "sites": [["Au", "2a", 0, 0, 0], ["Ir", "2c", 0, 0, 0.5], ["S", "4i", 0.3318, 0, 0.3065], ["O", "4i", 0.2337, 0, 0.14], ["O", "4i", 0.2393, 0, 0.45], ["O", "8j", 0.0581, 0.2684, 0.6836]], "relaxed_in": "r²SCAN", "starting_structure": "a calculated one from the Alexandria database"}, "ground_state": {"method": "r²SCAN", "program": "dft", "energy_above_hull_meV_per_atom": 68, "magnetic_order": "none"}, "notes_on_the_results": {"notes": ["Without the coupling, neither edge is a threefold level that lies clear of the other bands, so no split-off energy is given."]}, "run_times": {"this_property": ["r²SCAN+SOC single point with band energies (12 atoms, 64 k-points, with a search for the band edges over many further k-points): 10 s on 16 vCPUs (AMD EPYC)."]}}